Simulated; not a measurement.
{"formula": "CaIrO3", "space_group": "Pnma", "property": "magnetocrystalline anisotropy and orbital moments", "method": {"name": "r²SCAN with spin–orbit coupling, by second variation with a local stand-in for r²SCAN's exchange–correlation kernel in the spins' response", "program": "dft", "known_error": "On 20 ferromagnetic metals in our tests, given their measured structures and orders, it had the measured easy direction for 15 and the anisotropy constant within a factor of two for 10, but another order can reverse its sign."}, "notes": ["These values belong to the calculated collinear order, which may well not be the real one, and another order would have others.", "The finest k-mesh has 1,960 points, with 130 empty bands and a smearing of 0.1 eV.", "An element's sites are numbered as they come in the structure.", "The remaining notes are on the crystal's structure and ground state.", "A real form can lie above another if it is made at high pressure or temperature. DFT can also misrank two forms, as r²SCAN puts rutile above anatase, and hcp Co above bcc.", "Without a U, r²SCAN can turn an insulating oxide or halide with moments into a metal.", "r²SCAN can give a metal moments that are too large, or that the real one lacks, and can choose the wrong order."], "caution": "The crystal's structure or ground state is in some doubt; see the notes after the results.", "structure": {"cell": {"a": 5.632, "b": 7.657, "c": 5.296}, "sites": [["Ca", "4c", 0.0653, 0.25, 0.4797], ["Ir", "4a", 0, 0, 0], ["O", "4c", 0.4593, 0.25, 0.6083], ["O", "8d", 0.1965, 0.5531, 0.6899]], "relaxed_in": "r²SCAN", "starting_structure": "a calculated one from the Materials Project"}, "values": {"anisotropy_constant_MJ_per_m3": null}, "ground_state": {"method": "r²SCAN", "program": "dft", "energy_above_hull_meV_per_atom": 39, "magnetic_order": "ferromagnetic"}, "notes_on_the_results": {"notes": ["None of the figures below is given as a value, since it is an oxide or a halide that comes out as a metal, which is often false and then spoils the anisotropy.", "Spin–orbit coupling is added to the collinear state by second variation. In r²SCAN the spin moments within atomic spheres are Ir 0.46, O1 0.10, O2 0.12 μB. The net spin moment gives μ₀M = 0.20 T.", "The easiest direction comes out as a. Spins along b cost 3.64 meV per magnetic atom more, and along c, the hardest, 15.61. The barrier between the first two is K = 10.22 MJ/m³, to within about 1.78 from the k-points and their smearing.", "Orbital moments within atomic spheres, in second variation, with the spins along a and then along b, and positive where parallel to the atom's spin: Ir 0.124 and 0.145; O1 0.007 and 0.024; O2 0.022 and 0.007 μB.", "The remaining notes are on the crystal's structure and ground state.", "The crystal lies 39 meV per atom above another structure of this formula, a measured one (COD 9010357) in space group Cmcm.", "The moments vanish in a run with spin–orbit coupling, so the magnetic order that is given may exist only without it."]}, "run_times": {"this_property": ["r²SCAN single point with force-theorem magnetic anisotropy, 2 runs (20 atoms, 245 k-points, spin-polarised): 97 s and 2.1 min (1,960-point k-mesh for the non-self-consistent bands) on 16 vCPUs.", "pymatgen, Ewald sums of magnetic dipoles: 2 s on 4 vCPUs (Intel Xeon).", "Together these used 60 vCPU-minutes."]}}